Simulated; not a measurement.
{"formula": "ZrSnGe2O7", "space_group": "C2", "property": "spin–orbit splittings at the band edges", "method": {"name": "r²SCAN with spin–orbit coupling", "program": "dft", "known_error": "In our tests on 11 semiconductors with no atom heavier than tellurium, r²SCAN's split-off energies were typically 5% under the measured ones (in Carrier and Wei, arXiv:cond-mat/0403409), while its gaps are usually too narrow, and its spin splittings have had only one test against measurement (Sakano et al., arXiv:1205.3005)."}, "notes": ["The bands, and so the gap, were made self-consistent with spin–orbit coupling, with no atom moved.", "Coordinates of k are in the reciprocal axes of the conventional cell.", "The remaining notes are on the crystal's structure and ground state.", "The gap in r²SCAN is typically 20 to 30% too narrow, by our tests."], "values": {"r²SCAN_gap_without_the_coupling_eV": 3.34, "r²SCAN_gap_with_the_coupling_eV": 3.3, "valence_top_at": "near k = (0.49, 0.01, 0.24)", "conduction_bottom_at": "near k = (0.24, 0.01, −0.47)", "valence_spin_splitting_meV": 2, "conduction_spin_splitting_meV": 41}, "structure": {"cell": {"a": 7.2, "b": 8.723, "c": 4.869, "beta": 100.3}, "sites": [["Zr", "2a", 0, 0, 0], ["Sn", "2a", 0, 0.4004, 0], ["Ge", "4c", 0.2196, 0.6837, 0.432], ["O", "2b", 0, 0.6179, 0.5], ["O", "4c", 0.1255, 0.1995, 0.2478], ["O", "4c", 0.1892, 0.849, 0.2248], ["O", "4c", 0.1984, 0.0336, 0.7517]], "relaxed_in": "r²SCAN", "starting_structure": "a calculated one from the Open Quantum Materials Database"}, "ground_state": {"method": "r²SCAN", "program": "dft", "energy_above_hull_meV_per_atom": 94, "magnetic_order": "none"}, "notes_on_the_results": {"notes": ["Without the coupling, neither edge is a threefold level that lies clear of the other bands, so no split-off energy is given.", "Spins at the valence edge: the band's two branches lie 2.0 meV apart. The edge is a valley away from the k-points at which time reversal makes them meet, so it has no linear coefficient.", "Spins at the conduction edge: the band's two branches lie 41 meV apart, with their spins roughly along [3 0 1]. The edge is a valley away from the k-points at which time reversal makes them meet, so it has no linear coefficient. Of such points the band comes nearest to the edge at the zone-boundary point k = (0.5, 0.5, −0.5), 23 meV higher, near which its branches part by 2αk, with α of 0.13 eV Å roughly along [2 1 −1], 0.10 roughly along [0 1 3], and next to nothing at right angles to both."]}, "run_times": {"this_property": ["r²SCAN+SOC single point with band energies (11 atoms, 64 k-points, with a search for the band edges over many further k-points): 25 s on 16 vCPUs (AMD EPYC)."]}}